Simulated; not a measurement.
{"title": "The binding of H–S pairs in Mo", "host": {"structure": "body-centred cubic", "space_group": "Im-3m (229)", "sites_in_the_supercell": 108, "its_shortest_side_Å": 13.4}, "method": "Plane-wave PAW DFT in VASP 6.6.1, at 0 K and with no zero-point energy, in one periodic supercell of the ideal crystal. The learned potential PET-MAD proposed starts, and r²SCAN relaxed them. PBEsol and RPBE are single points on those structures, scaled to each one's own volume, and might themselves prefer others. All three share r²SCAN's corrections for a denser k-mesh and for elastic images. Relaxations were at a fixed lattice, at 420 eV on a 2×2×2 Γ-centred mesh. The pairs' began shaken, and any symmetry that they nearly ended with was then made exact. The guests' values are from final single points at 500 eV, on a 3×3×3 Γ-centred mesh, with Gaussian smearing of 0.2 eV extrapolated to none. The denser mesh is 5×5×5 Γ-centred, with r²SCAN's density held, so VASP warns of its stress and forces, which aren't used. The potential relaxed 73 placings of the pair, and r²SCAN 4 of those: the nearest few, and the potential's lowest. So a lower form, or a bound one further apart, can have been missed. Sites are compared without the correction for images, with a replaced atom going to the bulk. No run with a guest had spin.", "definitions": "A binding energy is the total energy of the two lone guests' cells, less that of the pair's cell and the perfect one, so it's positive where they attract. It's corrected for each cell's elastic energy with its periodic images, by point dipoles in an anisotropic continuum, from r²SCAN's stresses and stiffness in all three methods. Each guest is on the site that r²SCAN found lowest for it alone, of those listed as tried, and may shift in a pair. Only the lowest place of each sort is given, and another, such as a second kind of void, can lie within 0.03 eV. The host lacks only the atoms that the guests replace. No further vacancy, antisite or third guest takes part, and nothing precipitates, though any of those may lie far lower. Spins are collinear, with no spin–orbit coupling. A relaxation volume is that by which the free crystal would swell, and a moment is that in the atom's own sphere. A guest's neighbours are the host's atoms up to 0.35 Å beyond its nearest. A lone guest's offset of under 0.1 Å from its site may only be left from a shaken start.", "lab_check": "Pairs of a substitutional and an interstitial guest missed our mark against measurements. For O with Ti, V and Ta in Nb, r²SCAN binds too weakly by 0.19, 0.14 and 0.24 eV (27, 25 and 80%), so its mean error is 37% of their mean binding, where the mark was 30%. The signs and the order are right. Those measurements (Lauf and Altstetter, Acta Metall. 27, 1979) rest on a model of trapping in alloys of a few per cent. No other host, and no interstitial but O, was checked.", "known_errors": "The cell's size is probably the largest error. Going from 108 to 256 atoms moved r²SCAN's binding energy of the closest pair by 0.004 eV (2%) for Al–Al in Cu and 0.005 (10%) for Cu–Cu in Al, but by 0.08 (48%) for Ti–O in Al, whose greatest fell by 0.06 (60%). So one of under about 0.1 eV may be the cell's, even where the methods agree. Relaxing at the coarser settings can leave 0.02 eV, which is 20% of a weak binding of 0.1 eV. In five cases, denser meshes moved r²SCAN's by up to 0.024 eV (at most 14% of a case's largest), and the other two methods', with the shared correction, by up to 0.04 (at most 42%). In two, a higher cutoff with harder datasets moved them by up to 0.008 eV (5%). Those tests moved a lone guest's relaxation volume by up to 1.3 Å³ (20%). A harder search with the same potential, from another seed, found no lower pair in 6 of 6 cases. All these tests were in Al or Cu, but for one of the self-consistent mesh in Mo. Halving the smearing moves a binding energy by 0.005 eV on average (5% of a weak one), and by up to 0.025. No second code has repeated these values.", "host's_volume_per_atom_Å³": {"r²SCAN": 15.7, "PBEsol": 15.36, "RPBE": 16.04}, "lone_guests_in_r²SCAN": {"H": {"site": "between the sites", "other_sites_tried_eV_above_it": {"off-centre in a vacancy of Mo": 2.04}, "neighbours_Å": "4 Mo at 1.84", "Bader_charge": -0.53, "relaxation_volume_Å³": 3.1, "principal_elastic_dipoles_eV": [4.8, 5.4, 5.4]}, "S": {"site": "in place of Mo", "other_sites_tried_eV_above_it": {"between the sites": 2.58}, "neighbours_Å": "4 Mo at 2.60, 4 Mo at 2.85", "off_its_site_Å": 0.2, "Bader_charge": -1.04, "relaxation_volume_Å³": -2.4, "principal_elastic_dipoles_eV": [-4.3, -4.1, -4.1]}}, "pairs": [{"distance_Å": 2.18, "binding_energy_eV": {"r²SCAN": 0.461, "PBEsol": 0.394, "RPBE": 0.458}, "of_which_the_corrections_eV": {"for_images": -0.002, "to_the_densest_mesh": -0.059}, "r²SCAN": {"shared_neighbours": 0, "change_in_relaxation_volume_Å³": 2.3, "host's_largest_move_Å": 0.09, "H": {"neighbours_Å": "1 Mo at 1.84, 2 Mo at 1.97", "Bader_charge": -0.42}, "S": {"neighbours_Å": "2 Mo at 2.40, 2 Mo at 2.43, 1 Mo at 2.54", "off_its_site_Å": 0.71, "Bader_charge": -1.0}}}, {"distance_Å": 2.95, "binding_energy_eV": {"r²SCAN": 0.245, "PBEsol": 0.202, "RPBE": 0.231}, "of_which_the_corrections_eV": {"for_images": -0.004, "to_the_densest_mesh": -0.022}, "r²SCAN": {"shared_neighbours": 0, "change_in_relaxation_volume_Å³": 0.8, "host's_largest_move_Å": 0.12, "H": {"neighbours_Å": "2 Mo at 1.81, 1 Mo at 1.87, 1 Mo at 1.93", "Bader_charge": -0.54}, "S": {"neighbours_Å": "2 Mo at 2.49, 2 Mo at 2.64, 2 Mo at 2.81", "off_its_site_Å": 0.32, "Bader_charge": -1.02}}}, {"distance_Å": 3.76, "binding_energy_eV": {"r²SCAN": 0.073, "PBEsol": 0.076, "RPBE": 0.072}, "of_which_the_corrections_eV": {"for_images": -0.004, "to_the_densest_mesh": -0.023}, "r²SCAN": {"shared_neighbours": 1, "change_in_relaxation_volume_Å³": 0.1, "host's_largest_move_Å": 0.11, "H": {"neighbours_Å": "1 Mo at 1.83, 2 Mo at 1.84, 1 Mo at 1.85", "Bader_charge": -0.52}, "S": {"neighbours_Å": "1 Mo at 2.53, 2 Mo at 2.58, 1 Mo at 2.66, 1 Mo at 2.74, 2 Mo at 2.87", "off_its_site_Å": 0.25, "Bader_charge": -1.03}}}], "greatest_binding_energy_of_these_eV": {"r²SCAN": 0.461, "PBEsol": 0.394, "RPBE": 0.458}, "the_methods'_agreement": {"the_closest_form": "attracts in r²SCAN, PBEsol and RPBE", "each_method's_lowest_form": "attracts in r²SCAN, PBEsol and RPBE", "methods_that_prefer_another_form_than_r²SCAN's_by_over_0.02_eV": "none"}, "pairing_constant": {"about": "The number of pairs over the product of the lone guests' numbers, all three counted per host atom, in a dilute solution at equilibrium. It's summed over the listed forms that bind, each by its number of orientations, and has no vibrational or magnetic entropy, so it's good only to an order of magnitude at best. It's less sure where a lone guest rattles on its site, as F does in Cu, whose 24 orientations could as well count as one. The guests may not move fast enough to reach it.", "log10_at_100_°C": {"r²SCAN": 6.1, "PBEsol": 5.1, "RPBE": 6.0}, "log10_at_400_°C": {"r²SCAN": 3.3, "PBEsol": 2.8, "RPBE": 3.3}}, "atoms_near_r²SCAN's_lowest_pair_Å": "H 0.00 0.00 0.00; S -0.51 2.12 0.00; Mo -0.48 -1.77 0.00; Mo 1.13 -0.17 -1.61; Mo 1.13 -0.17 1.61; Mo -2.07 3.00 -1.60; Mo -2.07 3.00 1.60; Mo 1.11 2.99 -1.59; Mo 1.11 2.99 1.59; Mo -0.48 4.66 0.00; Mo -2.07 -0.17 -1.60; Mo -2.07 -0.17 1.60; Mo 2.72 1.39 0.00; Mo 2.69 -1.75 0.00; Mo -3.67 1.39 0.00; Mo -0.47 1.39 3.19; Mo -0.47 1.39 -3.19", "run_times": ["a reference's energy against its size, by r²SCAN in VASP (1 atoms): 62 s on 32 vCPUs (AMD EPYC).", "a reference's energy against its size, by PBEsol in VASP (1 atoms): 46 s on 32 vCPUs (AMD EPYC).", "a reference's energy against its size, by RPBE in VASP (1 atoms): 48 s on 32 vCPUs (AMD EPYC).", "a relaxation by r²SCAN at the quick settings, in VASP, 13 runs (108 to 109 atoms): 2,053 to 13,575 s each on 32 vCPUs (AMD EPYC, Intel Xeon).", "the strained host, for its stiffness, by r²SCAN in VASP, 6 runs (1 atoms): 311 to 1,766 s each on 32 vCPUs (AMD EPYC).", "tests of the perfect cell for a distortion and a moment, by r²SCAN in VASP (108 atoms): 12,443 s on 32 vCPUs (AMD EPYC).", "a single point by r²SCAN at the final settings, and on a denser mesh with its density held, in VASP, 9 runs (108 to 109 atoms): 4,574 to 33,684 s each on 32 vCPUs (AMD EPYC, Intel Xeon).", "a search with the learned potential PET-MAD, 9 runs: 54 to 222 s each on 8 vCPUs (AMD EPYC, Intel Xeon).", "a single point by PBEsol at the final settings, in VASP, 6 runs (108 to 109 atoms): 833 to 3,812 s each on 32 vCPUs (AMD EPYC, Intel Xeon).", "a single point by RPBE at the final settings, in VASP, 6 runs (108 to 109 atoms): 1,136 to 3,050 s each on 32 vCPUs (AMD EPYC, Intel Xeon)."]}